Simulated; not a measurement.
{"formula": "SnV3S6", "space_group": "P6_322", "property": "electric field gradients and quadrupole couplings", "method": {"name": "r²SCAN", "program": "dft", "known_error": "In our tests on 74 crystals, none a known magnet or with a U, 83 quadrupole couplings lay typically 10% from the measured ones, but small ones can be far off, and in four salts with nearly degenerate d orbitals Fe's Mössbauer splittings were mostly 1.6 to 3 times too large."}, "notes": ["The gradients are for atoms at rest. Vzz is the tensor's principal value of largest size. A coupling is the size of eQVzz/h, for the isotope's tabulated quadrupole moment Q (Stone, IAEA, INDC(NDS)-0833, 2021). A site's number counts its element's sites in the structure's order.", "Spin–orbit coupling is left out, which can move the gradients at and beside Sn. In our tests it moved some heavy elements' by next to nothing, and Bi's in Bi₂Se₃ by over half.", "The remaining notes are on the crystal's structure and ground state.", "Without a U, r²SCAN can turn an insulating sulfide or selenide with moments into a metal, as r²SCAN did GaV₄S₈ in our tests, though most such metals had no gap in HSE06 either.", "r²SCAN can give a metal moments that are too large, or that the real one lacks, and can choose the wrong order."], "caution": "Some of these results are doubtful; see the notes after them.", "structure": {"cell": {"a": 5.619, "c": 14.255}, "sites": [["Sn", "2c", "1/3", "2/3", 0.25], ["V", "2a", 0, 0, 0], ["V", "4f", "1/3", "2/3", 0.5007], ["S", "12i", -0.0001, 0.333, 0.3984]], "relaxed_in": "r²SCAN", "starting_structure": "a guess, made by putting other elements into another crystal's structure, and relaxing or resizing it with learned potentials"}, "values": {"sites": {"Sn": {"Vzz_1e21_V_per_m2": -2.3, "asymmetry": 0.09}, "V1": {"Vzz_1e21_V_per_m2": -3.12, "asymmetry": 0.34, "Vzz_axis": "along c", "isotope": "51V", "quadrupole_coupling_size_MHz": 3.93, "highest_NQR_line_MHz": 0.832}, "V2": {"Vzz_1e21_V_per_m2": -3.88, "asymmetry": 0.21, "Vzz_axis": "along c", "isotope": "51V", "quadrupole_coupling_size_MHz": 4.87, "highest_NQR_line_MHz": 1.04}, "S": {"Vzz_1e21_V_per_m2": 2.87, "asymmetry": 0.73, "isotope": "33S", "quadrupole_coupling_size_MHz": 4.82, "highest_NQR_line_MHz": 2.62}}}, "ground_state": {"method": "r²SCAN", "program": "dft", "energy_above_hull_meV_per_atom": 77, "magnetic_order": "antiferromagnetic"}, "notes_on_the_results": {"notes": ["By Löwdin's projections, V1's d orbitals hold 3.88 electrons, and dxy + dx²−y² − (dxz + dyz)/2 − dz² is −0.02, with z along the axis of Vzz; V2's d orbitals hold 3.87 electrons, and dxy + dx²−y² − (dxz + dyz)/2 − dz² is −0.07, with z along the axis of Vzz. These counts move charge from anions to cations, so they compare only between sites with like neighbours, and to about 0.03 electron. A positive imbalance makes Vzz more positive, but uneven p orbitals, which aren't counted, often outweigh it.", "At Sn and S, a coarser mesh of k-points may change the gradient by up to a quarter, or by 0.04 × 10²¹ V/m² where it is small.", "The gradients are those of the magnetic state, whose order, uneven filling of the orbitals or slight distortion can give a site a gradient or an asymmetry that the structure's symmetry forbids. Where it makes a site's atoms differ, the largest is given. Vzz runs from +2.71 to +2.87 at S. An NQR line leaves out the hyperfine field of that order, which would split it.", "The remaining notes are on the crystal's structure and ground state.", "In its magnetic order, a distortion strains the crystal by up to 0.4% and shifts atoms by up to 0.02 Å, which is averaged out in the structure that is given."]}, "run_times": {"this_property": ["r²SCAN single point with electric field gradients, 2 runs (40 atoms, spin-polarised): 1.8 min (60 k-points) and 6.2 min (144 k-points) on 16 vCPUs (AMD EPYC).", "r²SCAN single point (40 atoms, 200 k-points, spin-polarised): 19 min on 16 vCPUs (Intel Xeon).", "Together these used 7.3 vCPU-hours."]}}